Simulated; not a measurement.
{"formula": "CuNpCl6", "space_group": "C2/m", "property": "electric field gradients and quadrupole couplings", "method": {"name": "r²SCAN+U+rVV10 (U = 3 eV on Cu)", "program": "dft", "known_error": "In our tests on 74 crystals, none a known magnet or with a U, 83 quadrupole couplings lay typically 10% from the measured ones, but small ones can be far off, and in four salts with nearly degenerate d orbitals Fe's Mössbauer splittings were mostly 1.6 to 3 times too large."}, "notes": ["The gradients are for atoms at rest. Vzz is the tensor's principal value of largest size. A coupling is the size of eQVzz/h, for the isotope's tabulated quadrupole moment Q (Stone, IAEA, INDC(NDS)-0833, 2021). A site's number counts its element's sites in the structure's order.", "Spin–orbit coupling is left out, which can move the gradients at and beside Np. In our tests it moved some heavy elements' by next to nothing, and Bi's in Bi₂Se₃ by over half.", "The gradients are those of the magnetic state, whose order, uneven filling of the orbitals or slight distortion can give a site a gradient or an asymmetry that the structure's symmetry forbids. Where it makes a site's atoms differ, the largest is given. An NQR line leaves out the hyperfine field of that order, which would split it.", "The remaining notes are on the crystal's structure and ground state.", "A partly filled 5f shell has several states in r²SCAN, and a calculation can end in one that is up to 0.1 eV per atom above the lowest, with another gap and another ranking of the magnetic orders.", "The ground state's moments on neptunium are the spins alone, without the orbital moments that spin–orbit coupling brings. The real moments on neptunium, and their order, may be quite different, or they may vanish.", "r²SCAN puts the filled 5f levels of neptunium too high and the empty ones too low, so the real gap may be much wider than r²SCAN's, as it was by 1.5 to 2 eV in our tests of three dioxides.", "With spin–orbit coupling a gap in r²SCAN+U+rVV10 is usually too narrow, so it needn't be nearer the real one than the gap without.", "r²SCAN+U+rVV10 can choose the wrong magnetic order, or give one to a crystal that really has none."], "caution": "Some of these results are doubtful; see the notes after them.", "structure": {"cell": {"a": 6.436, "b": 10.628, "c": 6.437, "beta": 111.13}, "sites": [["Cu", "2a", 0, 0, 0], ["Np", "2d", 0, 0.5, 0.5], ["Cl", "4i", 0.2653, 0, 0.7424], ["Cl", "8j", 0.2161, 0.1585, 0.2245]], "relaxed_in": "r²SCAN+U+rVV10 (U = 3 eV on Cu)", "starting_structure": "a calculated one from the Alexandria database"}, "values": {"sites": {"Cu": {"Vzz_1e21_V_per_m2": -14.4, "asymmetry": 0.05, "Vzz_axis": "at 90° to its shortest bond (to Cl)", "isotope": "63Cu", "quadrupole_coupling_size_MHz": 76.5, "highest_NQR_line_MHz": 38.3}, "Np": {"Vzz_1e21_V_per_m2": null}, "Cl1": {"Vzz_1e21_V_per_m2": 7.82, "asymmetry": 0.07, "isotope": "35Cl", "quadrupole_coupling_size_MHz": 15.5, "highest_NQR_line_MHz": 7.73}, "Cl2": {"Vzz_1e21_V_per_m2": 10.8, "asymmetry": 0.82, "isotope": "35Cl", "quadrupole_coupling_size_MHz": 21.3, "highest_NQR_line_MHz": 11.8}}}, "ground_state": {"method": "r²SCAN+U+rVV10", "program": "dft", "energy_above_hull_meV_per_atom": 33, "magnetic_order": "antiferromagnetic"}, "notes_on_the_results": {"notes": ["In 10²¹ V/m², Vzz comes out as +27.8 (asymmetry 0.17) at Np. That isn't given as a value, since the f shell may be partly filled, and this calculation can't be relied on for which of its orbitals are filled.", "By Löwdin's projections, Cu's d orbitals hold 9.44 electrons, and dxy + dx²−y² − (dxz + dyz)/2 − dz² is −0.51, with z along the axis of Vzz. These counts move charge from anions to cations, so they compare only between sites with like neighbours, and to about 0.03 electron. A positive imbalance makes Vzz more positive, but uneven p orbitals, which aren't counted, often outweigh it.", "Where the asymmetry is near 1, Vzz's sign and axis say little.", "The remaining notes are on the crystal's structure and ground state.", "The electrons with a U may settle in several states, and this is the lowest that a search found in this cell."]}, "run_times": {"this_property": ["r²SCAN+U+rVV10 single point with electric field gradients (16 atoms, 100 k-points, spin-polarised): 7.2 min on 16 vCPUs (Intel Xeon).", "r²SCAN+U+rVV10 single point (16 atoms, 100 k-points, spin-polarised): 5.1 min on 16 vCPUs (Intel Xeon).", "Together these used 3.3 vCPU-hours."]}}